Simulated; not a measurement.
{"formula": "La2MgPtO6", "space_group": "P2_1/c", "property": "point defect", "of": {"defect": "La vacancy"}, "method": {"name": "r²SCAN supercell at one k-point, searched from several starting structures in PBEsol, corrected for its size, and set against HSE06's band edges", "program": "VASP 6.6.1, with our DFT code for the band edges and the permittivity, and pydefect 0.10.1 for the correction", "known_error": "This sort of defect wasn't checked systematically, but donors' levels deeper than 0.1 eV were 0.4 eV from measured ones on average, and anion vacancies' 0.6 eV, and localised holes were up to 0.8 eV too deep; formation energies were 0.5 eV off for Schottky and Frenkel pairs, nearly all in halides, and a like calculation of neutral oxygen vacancies was 0.8 eV off."}, "notes": ["Charges from +1 to −3 were calculated, in a supercell of 80 atoms whose images lie 11.2 Å apart. There, at one mean-value k-point, away from Γ, VASP relaxed 51 defect structures with PBEsol, and then, with r²SCAN, the best at each charge that the defect held. A relaxation stops, often at its first step in the second functional, once it is predicted to gain under 4 meV more in the first or 8 meV in the second, and that gain is counted. One that runs out of steps may have up to 50 meV left. The size correction (after Kumagai and Oba) uses a static permittivity of 18.6 to 19.2 by axis.", "At a charge of −1 or above, the vacancy's holes can bond the anions around it in many ways. So further starting structures brought those anions together, or moved one towards the empty site. The most promising new structures, if any, were also relaxed in r²SCAN, and count where it finds them clearly lower. A still lower one isn't ruled out.", "The remaining notes are on the crystal's structure and ground state.", "In our tests on compounds of Rh, Ir, Pd, Pt or Au with oxygen or a halogen, the gap in r²SCAN was typically 30 to 50% narrower than HSE06's, which may itself be too wide."], "caution": "Some of these results are doubtful; see the notes after them.", "structure": {"cell": {"a": 5.589, "b": 5.642, "c": 9.692, "beta": 125.23}, "sites": [["La", "4e", 0.2589, 0.0414, 0.7498], ["Mg", "2a", 0, 0, 0], ["Pt", "2d", 0.5, 0, 0.5], ["O", "4e", 0.1695, 0.0187, 0.2519], ["O", "4e", 0.2567, 0.7087, 0.0443], ["O", "4e", 0.3372, 0.2129, 0.0446]], "relaxed_in": "r²SCAN", "starting_structure": "a calculated one from the Open Quantum Materials Database"}, "values": {"host_band_gap_eV": 3.9, "stable_charges": [-1, -2, -3], "further_charges_may_be_stable": true, "transition_levels": [{"charges": "-1/-2", "above_valence_band_eV": null, "below_conduction_band_eV": null}, {"charges": "-2/-3", "above_valence_band_eV": 1.05, "below_conduction_band_eV": 2.84, "kind": "hole localised at the defect"}], "formation_energy_with_fermi_level_at_valence_band_top_eV": {"-1": null, "-2": 5.73, "-3": 6.78}, "formation_energy_with_fermi_level_in_mid_gap_eV": 0.93, "growth_for_these_energies": {"favours_the_defect": "most", "chemical_potentials_from_elements_at_0_K_eV": {"La": -8.02}, "in_equilibrium_with": ["O₂ gas at 1000 K and 1 bar", "solid MgO from the Materials Project", "solid LaPt₂O₄ (structure by analogy)"]}, "opposite_growth": {"chemical_potentials_from_elements_at_0_K_eV": {"La": -6.83}, "in_equilibrium_with": ["elemental Pt", "solid MgO from the Materials Project", "solid La₄PtO₇ (structure by analogy)"], "adds_to_formation_energy_eV": 1.19}, "unpaired_electrons": {"-2": 1, "-3": 0}, "capture_of_a_carrier": {"charge_before": -2, "captures": "electron", "zero_phonon_line_eV": 2.84, "relaxation_energy_eV": 0.78, "mean_phonon_energy_meV": 63, "huang_rhys_factor": 12.3, "classical_barrier_to_nonradiative_capture_eV": 1.38, "emission_peak_if_radiative_eV": 2.07, "emission_width_at_300_K_eV": 0.57}}, "ground_state": {"method": "r²SCAN", "program": "our DFT code", "energy_above_hull_meV_per_atom": 0, "magnetic_order": "none"}, "notes_on_the_results": {"notes": ["Aligned by the mean electrostatic potential, HSE06's valence-band top lies 0.86 eV below r²SCAN's, and its conduction-band bottom 0.48 eV above r²SCAN's, whose gap is 2.56 eV with the supercell's settings. These values leave out spin–orbit coupling, which narrows the ground state's gap by 0.09 eV. Unless it is said below, a deep level stays put while those edges move, so its depth changes by that edge's shift.", "The level (−1/−2) isn't given: a further hole may well be held like the one before it, but this method can't show how deeply. At the level (−2/−3) the hole is localised on and around one Pt (one with 6 O neighbours). Its energy is taken from the orbital that it empties, in the distorted cell with that orbital filled, since r²SCAN would spread it out, and moves with the valence-band top from r²SCAN to HSE06. It isn't known whether the defect can turn positive.", "At a charge of −3, its 8 nearest O (at first 2.41 to 2.80 Å away) move about 0.2 Å outwards. At a charge of −2 the defect has the localised hole. 46% of its orbital is on one Pt, with 30% on one O nearby. The Pt's 6 bonds to O, of 2.03 Å, shorten by between 0.00 and 0.09 Å.", "At a charge of −2 the defect can capture an electron from the conduction-band bottom, which frees 2.84 eV. The atoms then move, by 2.8 amu^½ Å in mass-weighted distance, and give 0.78 eV to phonons, so the emission peaks at 2.07 eV. Of that relaxation, 0.31 eV is the correction for the cell's size, mostly for the ions' polarisation beyond it. The motion and its forces are only those within the cell. By the forces that set off that motion, the phonons' mean energy is 63 meV, and so the Huang–Rhys factor is 12. That makes the band 0.52 eV wide at half its height in the cold, and 0.57 eV at 300 K. The two states' parabolas cross 1.4 eV up, which is the classical barrier to capture without light. Any error in HSE06's gap passes into these energies. Stiff modes rule the phonons' mean energy, so the Huang–Rhys factor is a lower bound. The electron is taken from its band's edge, though by this method it first traps itself in this crystal, by 0.91 eV, which would lower the zero-phonon line by as much. In our tests in GaN, this method's emission peaks were 0.15 to 0.9 eV too low.", "These further numbers aren't settled. States at a charge of 0 and −1 aren't counted, since this method can't put a further, loosely held hole on the same footing as the trapped first one. If they are counted, then by r²SCAN's own states, at +1, 0, −1, −2 and −3, without the trapped one, (0/−1) lies 0.31 eV inside the valence band, and (−1/−2) lies 0.04 eV above the valence-band top. A carrier in a wide orbital is counted from its band edge there, and moves with it from r²SCAN to HSE06. The energy of so spread a hole depends on the cell. At its one k-point, the perfect crystal's highest filled level lies 0.16 eV below the valence-band top.", "With the Fermi level at the conduction-band bottom, Pt on La's site and a distant vacancy of Pt together cost 2.2 eV less, so there this vacancy may turn into such a pair. By this method a hole also traps itself in the perfect crystal, by 0.34 eV, so no more than the rest of its depth binds it to the defect. Whether a charge more positive than −1 is stable isn't known, since that turns on an energy that this method can't give.", "These numbers aren't settled, and are only for information. With the Fermi level at the valence-band top, the formation energy came out at 5.39 eV or less at a charge of 0 and 5.48 eV or less at −1. A bound isn't a run's energy, but that of the next charge with a weakly bound carrier added.", "O₂ is taken as no richer than at 1000 K and 1 bar, and all else is at 0 K. With the Fermi level less than 1.64 eV below the conduction-band bottom its energy is below zero, so it would form until it had pushed the Fermi level back.", "The size correction reaches 1.9 eV, so the energy at a charge of −3 is less sure. In such a compound of Pt, HSE06's gap may be too wide as well as too narrow, and the levels' depths err with it. The edges' error also passes into the formation energies of charged states, and of those with a shallow or localised carrier."]}, "run_times": {"this_property": ["Our DFT code, r²SCAN single point (20 atoms, 36 k-points): 13 s on 4 vCPUs (AMD EPYC).", "Our DFT code, HSE06 single point with band energies (20 atoms, 32 k-points, bands at 1 k-point): 1.9 min on 16 vCPUs (AMD EPYC).", "Our DFT code, r²SCAN single point with band energies (20 atoms, 72 k-points, bands at 4 k-points): 22 s on 4 vCPUs (AMD EPYC).", "Our DFT code, r²SCAN DFPT Γ-point phonons, permittivity and Born charges with their ground state (20 atoms, 75 k-points, further k-points of its own for the field's response): 63 s on 16 vCPUs (AMD EPYC).", "pydefect, finite-size charge corrections, 65 runs: 2 to 3 s each on 4 vCPUs (Intel Xeon), summing to 2.3 min.", "Its runs, timed or not, include those on the perfect crystal, and any on an element, but not those behind its hull of competing phases."]}}